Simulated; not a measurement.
{"formula": "Cu3In2(PO4)4", "space_group": "P2_1/c", "property": "orbital make-up of the electronic states", "method": {"name": "r²SCAN+U (U = 3 eV on Cu), with Löwdin's projections of the states", "program": "our DFT code", "known_error": "In our tests on eleven compounds of Cr to Ni, VASP's U, which acts on other orbitals than our DFT code's, gave the d states 1 to 9 points more of the valence edge, in one made the lowest empty state another band's, and moved the d states' centre up by up to 0.4 eV and the anion's p down by up to 0.6 in the five where those were compared, while another choice of orbitals often changes a share by 10 to 60% of itself."}, "notes": ["Our DFT code projects the states on free atoms' orbitals, made orthogonal by Löwdin's method, and our own script averages over energy, so counts and shares are approximate.", "A shell's centre is the mean energy of the middle 80% of its filled states, over all its element's atoms, and its marks are the means around their 10% and 90% points. Its count includes its share of the bonds, so a formally empty shell has one too.", "What a shell has below the lowest energy that is counted, as in the 2s bands of N, O and F, is left out, so its count can be short.", "Energies are from the valence-band top, and states are counted down to −12 eV, or −17 for In 5s. A shell may have gaps between its marks, so its centre is a mean and needn't be a level. Weight in a distant band can pull a mark far out, and the centre too.", "The U lowers the filled states of the shell that it acts on and raises the empty ones, so these figures depend on its size.", "The shares of the highest filled and the lowest empty state are means over any states that are degenerate with them. Those within 0.3 eV can differ, since a flatter band nearby can outweigh that state.", "The rest of the states lies in shells that aren't named, such as most elements' outer s, or in no orbital, as between the atoms. Most metals' empty p shells aren't projected on, so their neighbours' counts and shares take in part of that weight.", "These states are calculated without spin–orbit coupling, which would split In 5p.", "The remaining notes are on the crystal's structure and ground state.", "In our tests on ten oxides and oxychlorides of divalent Cu, the gap in r²SCAN with a U missed measured ones by 0.4 eV on average, and was from 1.0 too narrow to 0.4 too wide.", "r²SCAN+U can choose the wrong magnetic order, or give one to a crystal that really has none."], "caution": "The crystal's structure or ground state is in some doubt; see the notes after the results.", "structure": {"cell": {"a": 8.927, "b": 8.843, "c": 7.885, "beta": 107.99}, "sites": [["Cu", "2a", 0, 0, 0], ["Cu", "4e", 0.4062, 0.1281, 0.3901], ["In", "4e", 0.2446, 0.5006, 0.2471], ["P", "4e", 0.087, 0.1884, 0.3567], ["P", "4e", 0.4006, 0.6622, 0.6596], ["O", "4e", 0.061, 0.6397, 0.1037], ["O", "4e", 0.0874, 0.1357, 0.8428], ["O", "4e", 0.112, 0.126, 0.1881], ["O", "4e", 0.2381, 0.1342, 0.5088], ["O", "4e", 0.2663, 0.61, 0.5014], ["O", "4e", 0.4041, 0.6627, 0.1905], ["O", "4e", 0.4058, 0.5843, 0.834], ["O", "4e", 0.4376, 0.1467, 0.8809]], "relaxed_in": "r²SCAN+U (U = 3 eV on Cu)", "starting_structure": "a measured one from the Crystallography Open Database"}, "values": {"filled_shells": {"Cu 3d": {"electrons_per_atom": 9.2, "centre_eV": -3.26, "lower_mark_eV": -5.5, "upper_mark_eV": -1.3}, "In 5s": {"electrons_per_atom": 0.5, "centre_eV": -6.61, "lower_mark_eV": -8.8, "upper_mark_eV": -3.2}, "In 5p": {"electrons_per_atom": 0.7, "centre_eV": -5.07, "lower_mark_eV": -8.1, "upper_mark_eV": -2.3}, "P 3p": {"electrons_per_atom": 1.0, "centre_eV": -5.3, "lower_mark_eV": -6.8, "upper_mark_eV": -2.5}, "O 2p": {"electrons_per_atom": 5.0, "centre_eV": -3.16, "lower_mark_eV": -6.7, "upper_mark_eV": -0.7}}, "shares_within_0.3_eV_of_the_valence_band_top_percent": {"O 2p": 81, "Cu 3d": 16, "the rest": 2}, "shares_within_0.3_eV_of_the_conduction_band_bottom_percent": {"Cu 3d": 69, "O 2p": 24, "P 3p": 1, "the rest": 5}, "shares_of_the_highest_filled_state_percent": {"O 2p": 80, "Cu 3d": 17, "the rest": 2}, "shares_of_the_lowest_empty_state_percent": {"Cu 3d": 70, "O 2p": 22, "P 3p": 1, "In 5s": 1, "the rest": 6}}, "ground_state": {"method": "r²SCAN+U", "program": "our DFT code", "energy_above_hull_meV_per_atom": 2, "magnetic_order": "antiferromagnetic"}, "notes_on_the_results": {"notes": ["The remaining notes are on the crystal's structure and ground state.", "The electrons with a U may settle in several states, and this is the lowest that a search found in this cell."]}, "run_times": {"this_property": ["Our DFT code, r²SCAN+U single point with density of states (50 atoms, 36 k-points, 392-point k-mesh for the density of states, spin-polarised): 7.5 min on 16 vCPUs (AMD EPYC)."]}}